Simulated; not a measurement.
{"material": "amorphous Si₅₈Ge₃₀Zr₁₂ oxide", "family": "silicate glasses and oxynitrides", "design": {"base": "Si", "second": "Ge", "second_percent": 30, "third": "Zr", "third_percent": 12, "fourth": null, "fourth_percent": 0, "nitrogen": 0}, "nominal_atomic_percent": {"Ge": 10.0, "O": 66.67, "Si": 19.33, "Zr": 4.0}, "method": "One cell of this glass, which learned potentials quenched from the melt and DFT then relaxed. One cell's values scatter about the glass's. Springs kept the hot anions from pairing. So fast a quench leaves more disorder than a real glass has, and the composition may really crystallise or unmix. VASP then calculated the cells in r²SCAN+rVV10 at one k-point, without spin. A cell counts as relaxed if no force is over 0.15 eV/Å. A learned potential proposes how the ions follow a strain or a field, and directions in which it slides are pinned. That can leave one cell's modulus a fifth too high. The moduli are Voigt's averages, an upper bound. Neighbours are counted within 1.32 times the cation's usual distance to its three nearest anions, and their means are over the cations. The mean bond length averages each kind of bond's median. The formation energy is from the elements' crystals and molecules, whose runs had their own cutoff and k-meshes, with no correction. The electrons' responses are plain r²SCAN's. The spectrum is of independent electrons on a finer mesh, with the empty bands raised by HSE06's shift. Tauc's line is fitted where α is 30,000 to 200,000 per cm, and no gap is given where it ends well below the cells' lowest transitions. The index is at 633 nm, from ε∞ in a finite field, with that spectrum's dispersion.", "check_against_measurements": {"summary": "Against measurements on dense films and bulk glasses of oxides and oxynitrides, this method's mean error, and its root-mean-square error in a change, were: density 1% low and 5% (45 cases); Young's modulus 18% low and 21% (29 cases); index 1% high and 3% (34 cases); dielectric constant κ 3% low and 37% (76 cases); Tauc gap 13% low and 23% (31 cases, and 1 with no value). Over amorphous materials of all sorts, they were 1% high and 2% for 50 bond lengths, and 1% high and 13% for 53 coordination numbers. No formation energy or thermal conductivity was compared.", "properties": {"density": {"bar": "met", "least_change_taken_as_resolved": "12%"}, "Young's modulus": {"bar": "missed, with an error in a change of 21% (23% among films), against a bar of 11% and 64% for predicting no change", "least_change_taken_as_resolved": "26%"}, "refractive index": {"bar": "missed, with an error in a change of 4.1% among films, against a bar of 3.5% and 19% for predicting no change", "least_change_taken_as_resolved": "7%"}, "dielectric constant κ": {"bar": "missed, with an error in a change of 37% (45% among films), against a bar of 15% and 90% for predicting no change", "least_change_taken_as_resolved": "57%"}, "Tauc gap": {"bar": "missed, with an error in a change of 23%, against a bar of 9% and 39% for predicting no change", "least_change_taken_as_resolved": "26%"}, "mean bond length": {"bar": "missed, with an error in a change of 2.7% among films, against a bar of 2% and 22% for predicting no change", "least_change_taken_as_resolved": "4%"}, "mean coordination number": {"bar": "missed, with an error in a change of 13% (15% among films), against a bar of 10% and 69% for predicting no change", "least_change_taken_as_resolved": "17%"}}}, "atoms_in_the_cell": {"Ge": 10, "O": 66, "Si": 19, "Zr": 4}, "density_g_per_cm3": 3.14, "mean_coordination": 4.121, "mean_bond_length_angstrom": 1.714, "formation_energy_ev_per_atom": -2.665, "failures": ["It gave no elastic constants. They came out unstable, which this method's noise can cause."], "structure_from_the_learned_potential": {"cubic_cell_side_angstrom": 11.296, "positions_angstrom": {"Ge": [[7.724, 9.498, 9.748], [9.519, 10.13, 0.918], [11.19, 1.59, 0.012], [2.84, 6.383, 8.493], [4.287, 0.261, 4.428], [8.188, 0.125, 3.679], [6.347, 1.626, 6.843], [0.731, 9.083, 5.042], [4.747, 4.44, 10.242], [6.001, 2.192, 2.953]], "O": [[10.569, 4.322, 8.273], [5.124, 1.126, 5.71], [6.403, 2.963, 1.447], [4.367, 6.699, 1.301], [11.141, 9.459, 7.679], [5.801, 1.169, 8.426], [8.528, 4.461, 0.857], [8.849, 6.182, 8.93], [10.544, 8.18, 5.124], [0.581, 2.128, 4.153], [11.028, 5.173, 1.37], [9.432, 3.031, 5.608], [10.53, 1.18, 7.121], [11.043, 1.886, 9.593], [11.074, 6.837, 7.647], [5.252, 3.415, 3.908], [6.325, 10.448, 10.086], [8.853, 10.474, 8.893], [1.351, 8.79, 3.44], [1.652, 1.628, 0.383], [6.527, 5.57, 2.175], [3.867, 3.334, 11.263], [6.637, 5.873, 7.51], [1.641, 2.772, 6.408], [9.56, 0.413, 4.726], [2.41, 2.452, 9.259], [4.849, 4.178, 8.56], [10.746, 9.138, 1.644], [7.076, 8.088, 8.935], [0.828, 10.816, 5.274], [1.829, 6.603, 0.537], [5.074, 0.708, 2.9], [8.504, 9.079, 11.277], [0.569, 11.25, 2.73], [5.983, 8.352, 5.708], [1.369, 4.114, 10.953], [9.549, 4.047, 3.215], [10.375, 0.009, 11.18], [2.003, 9.859, 1.115], [8.515, 7.644, 6.786], [7.931, 0.984, 6.583], [6.639, 3.337, 6.839], [2.734, 0.954, 4.105], [11.122, 6.104, 10.194], [4.034, 7.04, 7.468], [8.601, 11.072, 2.034], [10.344, 2.583, 1.145], [6.262, 4.849, 10.934], [7.013, 10.217, 4.176], [3.611, 8.432, 10.754], [3.917, 9.951, 4.94], [3.707, 5.968, 10.145], [7.492, 1.728, 3.721], [4.6, 10.097, 8.034], [1.842, 7.841, 8.843], [2.712, 3.968, 4.309], [9.307, 5.715, 5.235], [1.148, 10.688, 9.531], [1.731, 8.335, 6.317], [4.425, 5.908, 3.771], [8.159, 7.835, 4.223], [4.035, 0.227, 10.193], [1.942, 4.998, 8.161], [4.599, 4.752, 6.066], [5.855, 8.013, 3.07], [0.248, 4.523, 4.926]], "Si": [[5.202, 11.148, 9.152], [0.862, 9.73, 2.203], [9.944, 4.312, 4.76], [2.378, 2.821, 10.8], [5.705, 4.592, 7.23], [1.157, 0.616, 4.091], [9.196, 7.323, 5.36], [4.225, 4.483, 4.522], [3.34, 7.038, 0.137], [1.36, 3.344, 4.941], [10.412, 5.827, 8.751], [9.883, 4.059, 1.65], [0.687, 5.518, 0.118], [0.724, 8.145, 7.679], [6.937, 4.454, 1.075], [7.755, 6.931, 8.017], [6.747, 8.612, 4.303], [5.316, 6.566, 2.6], [9.385, 1.457, 6.007]], "Zr": [[2.645, 10.189, 10.591], [0.908, 3.19, 8.164], [4.293, 8.823, 6.569], [10.68, 11.164, 8.691]]}}, "structure_relaxed_by_dft": {"cubic_cell_side_angstrom": 11.234, "positions_angstrom": {"Ge": [[7.655, 9.419, 9.715], [9.465, 10.012, 0.942], [11.138, 1.551, 0.055], [2.819, 6.282, 8.415], [4.258, 0.251, 4.357], [8.15, 0.127, 3.694], [6.312, 1.629, 6.769], [0.738, 9.059, 5.066], [4.742, 4.419, 10.17], [5.98, 2.179, 2.892]], "O": [[10.489, 4.24, 8.18], [5.08, 1.124, 5.646], [6.404, 2.958, 1.394], [4.368, 6.719, 1.239], [11.115, 9.4, 7.645], [5.787, 1.21, 8.37], [8.527, 4.454, 0.835], [8.771, 6.113, 8.863], [10.475, 8.18, 5.117], [0.554, 2.137, 4.081], [11.01, 5.151, 1.402], [9.368, 3.022, 5.608], [10.514, 1.2, 7.119], [10.97, 1.861, 9.575], [10.987, 6.77, 7.586], [5.211, 3.402, 3.832], [6.297, 10.427, 10.047], [8.814, 10.361, 8.853], [1.359, 8.711, 3.475], [1.683, 1.556, 0.377], [6.509, 5.569, 2.142], [3.878, 3.306, 11.197], [6.578, 5.859, 7.405], [1.678, 2.705, 6.321], [9.54, 0.408, 4.725], [2.401, 2.417, 9.189], [4.81, 4.162, 8.481], [10.701, 9.003, 1.637], [6.977, 8.017, 8.916], [0.859, 10.796, 5.278], [1.825, 6.597, 0.497], [5.063, 0.682, 2.821], [8.432, 8.974, 0.005], [0.497, 11.144, 2.729], [5.917, 8.304, 5.706], [1.388, 4.064, 10.931], [9.48, 4.057, 3.229], [10.317, 11.201, 11.146], [2.036, 9.779, 1.189], [8.45, 7.674, 6.782], [7.9, 0.965, 6.566], [6.602, 3.339, 6.734], [2.713, 0.949, 3.98], [11.04, 6.005, 10.131], [4.014, 6.98, 7.414], [8.543, 10.959, 2.053], [10.321, 2.557, 1.2], [6.261, 4.857, 10.836], [6.946, 10.197, 4.222], [3.577, 8.461, 10.639], [3.868, 9.89, 4.9], [3.697, 5.944, 10.067], [7.461, 1.734, 3.699], [4.542, 10.092, 8.017], [1.81, 7.707, 8.823], [2.668, 3.969, 4.202], [9.232, 5.709, 5.268], [1.172, 10.63, 9.517], [1.75, 8.276, 6.312], [4.391, 5.9, 3.705], [8.1, 7.816, 4.21], [4.057, 0.35, 10.189], [1.903, 4.905, 8.098], [4.522, 4.716, 5.994], [5.814, 8.017, 3.045], [0.24, 4.514, 4.951]], "Si": [[5.179, 11.146, 9.116], [0.857, 9.623, 2.23], [9.872, 4.314, 4.777], [2.393, 2.778, 10.736], [5.649, 4.576, 7.14], [1.133, 0.624, 4.047], [9.13, 7.322, 5.362], [4.182, 4.471, 4.439], [3.327, 7.058, 0.087], [1.35, 3.333, 4.885], [10.333, 5.741, 8.684], [9.853, 4.046, 1.673], [0.701, 5.479, 0.121], [0.723, 8.058, 7.66], [6.935, 4.457, 1.041], [7.68, 6.896, 7.97], [6.683, 8.586, 4.306], [5.294, 6.57, 2.55], [9.353, 1.452, 6.005]], "Zr": [[2.669, 10.257, 10.633], [0.881, 3.09, 8.074], [4.224, 8.793, 6.559], [10.631, 11.081, 8.677]]}}, "run_times": ["melt and quench on the learned potential PET-MAD-S 1.6 (with VASP's single points, to correct its pressure), 6 runs (99 to 102 atoms): 6,222 to 9,778 s each on 4 vCPUs (Intel Xeon).", "r²SCAN+rVV10 relaxation in VASP, 6 runs (99 to 102 atoms): 597 to 1,564 s each on 16 vCPUs (AMD EPYC, Intel Xeon).", "r²SCAN response to a field in VASP, 4 runs (99 to 102 atoms): 1,036 to 3,327 s each on 16 vCPUs (AMD EPYC, Intel Xeon).", "r²SCAN response to a field in VASP (again, by damped steps, as the Born charges had missed their sum rule), 2 runs (99 atoms): 2,023 to 2,431 s each on 16 vCPUs (AMD EPYC).", "r²SCAN+rVV10 force constants in VASP, 4 runs (99 to 102 atoms): 1,249 to 1,879 s each on 16 vCPUs (AMD EPYC).", "r²SCAN+rVV10 elastic constants in VASP, 5 runs (99 to 102 atoms): 1,702 to 2,942 s each on 16 vCPUs (AMD EPYC, Intel Xeon).", "HSE06 levels in VASP, 4 runs (99 to 102 atoms): 169 to 314 s each on 16 vCPUs (AMD EPYC, Intel Xeon).", "r²SCAN optical spectrum in VASP, 4 runs (99 to 102 atoms): 499 to 917 s each on 16 vCPUs (AMD EPYC, Intel Xeon).", "r²SCAN+rVV10 elastic constants in VASP, with no result: 3,984 s on 16 vCPUs (AMD EPYC)."]}